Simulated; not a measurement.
{"formula": "YbNiO3", "space_group": "P2_1/c", "property": "orbital make-up of the electronic states", "method": {"name": "r²SCAN+U (U = 2.4 eV on Ni), with Löwdin's projections of the states", "program": "our DFT code", "known_error": "In our tests on eleven compounds of Cr to Ni, VASP's U, which acts on other orbitals than our DFT code's, gave the d states 1 to 9 points more of the valence edge, in one made the lowest empty state another band's, and moved the d states' centre up by up to 0.4 eV and the anion's p down by up to 0.6 in the five where those were compared, while another choice of orbitals often changes a share by 10 to 60% of itself."}, "notes": ["Our DFT code projects the states on free atoms' orbitals, made orthogonal by Löwdin's method, and our own script averages over energy, so counts and shares are approximate.", "A shell's centre is the mean energy of the middle 80% of its filled states, over all its element's atoms, and its marks are the means around their 10% and 90% points. Its count includes its share of the bonds, so a formally empty shell has one too.", "What a shell has below the lowest energy that is counted, as in the 2s bands of N, O and F, is left out, so its count can be short.", "Energies are from the valence-band top, and states are counted down to −12 eV. A shell may have gaps between its marks, so its centre is a mean and needn't be a level. Weight in a distant band can pull a mark far out, and the centre too.", "The U lowers the filled states of the shell that it acts on and raises the empty ones, so these figures depend on its size.", "The shares of the highest filled and the lowest empty state are means over any states that are degenerate with them. Those within 0.3 eV can differ, since a flatter band nearby can outweigh that state.", "The rest of the states lies in shells that aren't named, such as most elements' outer s, or in no orbital, as between the atoms. Most metals' empty p shells aren't projected on, so their neighbours' counts and shares take in part of that weight.", "The d shell of Yb is wide enough to take in part of the neighbours' states, so its weight in the filled states can be too high.", "These states are calculated without spin–orbit coupling, which would split Yb 4f.", "The remaining notes are on the crystal's structure and ground state.", "r²SCAN binds trivalent Yb too weakly, by about 0.6 eV for each Yb atom beyond its usual error, and divalent YbCl₂ by 0.4, in our tests against measurement. It also puts Yb's filled 4f levels too high, which narrows the gap of a compound of divalent Yb or closes it.", "Beside the open 4f shell of trivalent Ce, Eu or Yb, the gap in r²SCAN+U usually opens at the 4f levels, and was 4 to 8 times too narrow in our tests on five oxides.", "r²SCAN+U can choose the wrong magnetic order, or give one to a crystal that really has none."], "caution": "The crystal's structure or ground state is in some doubt; see the notes after the results.", "values": {"filled_shells": {"Yb 5d": {"electrons_per_atom": 1.1, "centre_eV": -3.74, "lower_mark_eV": -6.0, "upper_mark_eV": -1.4}, "Yb 4f": {"electrons_per_atom": 13.0, "centre_eV": -1.75, "lower_mark_eV": -2.8, "upper_mark_eV": -0.7}, "Ni 3d": {"electrons_per_atom": 8.1, "centre_eV": -3.69, "lower_mark_eV": -5.8, "upper_mark_eV": -1.4}, "O 2p": {"electrons_per_atom": 5.0, "centre_eV": -3.05, "lower_mark_eV": -5.7, "upper_mark_eV": -0.9}}, "shares_within_0.3_eV_of_the_valence_band_top_percent": {"O 2p": 59, "Ni 3d": 19, "Yb 4f": 17, "Yb 5d": 2, "the rest": 3}, "shares_within_0.3_eV_of_the_conduction_band_bottom_percent": {"Yb 4f": 79, "O 2p": 13, "Ni 3d": 6, "Yb 5d": 1, "the rest": 1}, "shares_of_the_highest_filled_state_percent": {"O 2p": 67, "Ni 3d": 24, "Yb 4f": 5, "Yb 5d": 2, "the rest": 3}, "shares_of_the_lowest_empty_state_percent": {"O 2p": 38, "Yb 4f": 31, "Ni 3d": 24, "Yb 5d": 2, "the rest": 5}}, "structure": {"cell": {"a": 5.139, "b": 5.475, "c": 8.975, "beta": 124.86}, "sites": [["Yb", "4e", 0.2269, 0.0751, 0.7491], ["Ni", "2a", 0, 0, 0], ["Ni", "2d", 0.5, 0, 0.5], ["O", "4e", 0.1451, 0.1899, 0.4459], ["O", "4e", 0.2572, 0.7035, 0.4429], ["O", "4e", 0.3666, 0.0355, 0.2561]], "relaxed_in": "r²SCAN+U (U = 2.4 eV on Ni)", "starting_structure": "a measured one from the Crystallography Open Database"}, "ground_state": {"method": "r²SCAN+U", "program": "our DFT code", "energy_above_hull_meV_per_atom": 5, "magnetic_order": "ferrimagnetic"}, "notes_on_the_results": {"notes": ["The remaining notes are on the crystal's structure and ground state.", "The electrons with a U may settle in several states, and this is the lowest that a search found in this cell."]}, "run_times": {"this_property": ["Our DFT code, r²SCAN+U single point with density of states (20 atoms, 144 k-points, 880-point k-mesh for the density of states, spin-polarised): 4.5 min on 16 vCPUs (AMD EPYC)."]}}